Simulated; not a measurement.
{"formula": "ZrTi4Ga2", "space_group": "Cmmm", "property": "magnetic ordering temperature, exchange couplings and magnons", "method": {"name": "r²SCAN linear response, with a classical Monte Carlo", "program": "The DFT code and UppASD 6.0.2"}, "notes": ["These values belong to the calculated collinear order, which may well not be the real one, and another order would have others.", "The spins are turned slightly, with all the electrons free to relax, and the energy is mapped on E = −Σ J e·e over pairs of unit vectors, so a positive J favours parallel spins.", "The Curie–Weiss temperature is much rougher than an ordering temperature, and can have the wrong sign where couplings compete.", "A coupling's neighbours are the number of such pairs that an atom of its first site has, on average.", "An element's sites are numbered as they come in the structure."], "caution": "Some of these results are doubtful; see the notes after them.", "structure": {"cell": {"a": 4.089, "b": 16.806, "c": 3.607}, "sites": [["Zr", "2a", 0, 0, 0], ["Ti", "4i", 0, 0.3114, 0], ["Ti", "4j", 0, 0.1766, 0.5], ["Ga", "4j", 0, 0.4292, 0.5]], "relaxed_in": "r²SCAN", "starting_structure": "a calculated one from the Alexandria database"}, "values": {"neel_temperature_K": 230, "mean_field_temperature_K": 366, "curie_weiss_temperature_K": -37, "model_keeps_the_order": true, "magnon_bandwidth_meV": 403, "fastest_magnon_speed_km_per_s": 53, "slowest_magnon_speed_km_per_s": 41, "mean_spins_with_what_they_induce_μB": {"Ti1": 0.77, "Ti2": 0.81}, "chief_couplings": [{"pair": "Ti1–Ti2", "distance_Å": 2.73, "neighbours": 4, "spins": "parallel", "J_meV": 11.8}, {"pair": "Ti1–Ti2", "distance_Å": 2.9, "neighbours": 2, "spins": "opposed", "J_meV": -11.0}, {"pair": "Ti1–Ti2", "distance_Å": 5.01, "neighbours": 4, "spins": "opposed", "J_meV": 3.1}, {"pair": "Ti1–Ti2", "distance_Å": 6.72, "neighbours": 4, "spins": "parallel", "J_meV": 0.24}, {"pair": "Ti1–Ti1", "distance_Å": 2.9, "neighbours": 2, "spins": "opposed", "J_meV": -23.7}, {"pair": "Ti1–Ti1", "distance_Å": 3.61, "neighbours": 2, "spins": "parallel", "J_meV": -2.7}, {"pair": "Ti1–Ti1", "distance_Å": 4.63, "neighbours": 4, "spins": "opposed", "J_meV": 3.9}, {"pair": "Ti2–Ti2", "distance_Å": 3.2, "neighbours": 2, "spins": "opposed", "J_meV": -16.3}, {"pair": "Ti2–Ti2", "distance_Å": 3.61, "neighbours": 2, "spins": "parallel", "J_meV": -6.9}]}, "ground_state": {"method": "r²SCAN", "program": "dft", "energy_above_hull_meV_per_atom": 84, "magnetic_order": "antiferromagnetic"}, "notes_on_the_results": {"notes": ["The state that began with all its spins parallel has lost its moments, and lies 21 meV per spin above this order in r²SCAN, which is far less than parallel spins do in the model. So its spins don't follow the model, and none of these values can be relied on.", "In this calculation it is a metal.", "All of one atom's couplings add up to: Ti1 +99.0, Ti2 +90.1 meV. In such a sum each counts as positive where it favours this order. The model fades them out between 12 and 24 Å, and each sum is of the faded ones, though the chief couplings are given whole. In the model, parallel spins lie 52 meV per spin above this order, with the structure held.", "In the model this order is stable against every small turn, so no spiral, canting or other order lies lower.", "Moments this small change their size as they turn, which the model leaves out, so the temperatures may be wrong by a factor of two or more. Couplings that oppose this order cancel 34% of those that favour it. The Monte Carlo's figure is sensitive to errors in that share.", "The magnons are from linear spin-wave theory without anisotropy. The higher magnons would be broadened by the electrons' spin flips. The model holds these small moments at a fixed size, so its magnons may be far off.", "The response is on a k-mesh of 360 points, with a smearing of 0.1 eV.", "A metal's distant couplings converge slowly. In our test on 142 metals of up to 16 atoms, by the force theorem, a k-mesh 1.5 times as fine, with the couplings faded out by 36 Å, changed the mean-field temperature by a median 1%. It changed those stiffnesses and magnon speeds that we would give as values by a median 3%, and one in ten by over 14%, and it reversed the order's stability against small turns in 9 of the metals.", "The remaining notes are on the crystal's structure and ground state.", "Only some starts reach its moments, and DFT often gives such a metal moments that the real one lacks, so this one's may not be real."]}, "run_times": {"this_property": ["r²SCAN single point (14 atoms, 60 k-points, spin-polarised, light settings): 15 s on 4 vCPUs (Intel Xeon).", "r²SCAN single point with exchange couplings (14 atoms, 360 k-points, spin-polarised): 22 min on 16 vCPUs (Intel Xeon).", "UppASD, classical Heisenberg Monte Carlo temperature scan with the model's ground state and spin waves (8 spins and 7,412 couplings per cell, supercells of some thousands of spins): 15 min on 4 vCPUs (AMD EPYC).", "Together these used 6.9 vCPU-hours."]}}